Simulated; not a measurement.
{"subject": "InAlP₂ with Cd on 6.25% of the Al sites (6.8×10²⁰ cm⁻³)", "series": ["Dopants on 6.25% of the Al sites of InAlP₂ (6.8×10²⁰ cm⁻³)", "Cd on Al in InAlP₂"], "host": {"name": "InAlP₂", "space_group": "P-4m2", "conventional_vectors_ang": {"a": [0.0, -4.016, 0.0], "b": [4.016, 0.0, 0.0], "c": [0.0, 0.0, 5.694]}, "about": "Its lattice was relaxed beforehand in our DFT code, with r²SCAN. It's an ordered model of an alloy whose real crystals are usually disordered.", "conduction_edge_at": "M", "valence_edge_at": "Γ"}, "cell": {"about": "One neutral dopant in a periodic cell with the undoped lattice, so the dopants form an ordered array, all of them substitutional, with no pairs, clusters or compensating defects. It doesn't show whether so much can be dissolved, or how much of it would be active in a real sample. In particular, one neutral dopant can't form a negative DX centre by taking another's electron.", "formula": "In16Al15P32Cd", "nearest_dopants_apart_ang": 11.4, "vectors_ang": [[0.0, 0.0, -11.388], [8.033, 8.033, 5.694], [8.033, -8.033, -5.694]]}, "structure": {"method": "r²SCAN in VASP 6.6.1 (our patched build), on a k-mesh of 3×3×3, through Γ, with our own optimiser. PBEsol first relaxed 6 starts with no symmetry in a cell of 64 atoms: the dopant on its site, with its neighbours moved out or in, with a bond broken in either of two ways, and shaken. r²SCAN then relaxed the lowest few there, each with the symmetry that it nearly had, and the best once more with no symmetry and a bond stretched. A form with less symmetry is taken only if it's lower by about 0.03 eV. In r²SCAN, a dopant whose valence differs from the replaced atom's began with a moment, and unless one is given lost it, or was lower without it. A hybrid's own relaxation, which wasn't run, might trap a carrier that this leaves free.", "site": "Al site, beside 4 P", "point_group": "-42m", "keeps_the_site's_symmetry": true, "dopant's_move_ang": 0.0, "bonds_ang": ["P 2.542", "P 2.542", "P 2.542", "P 2.542"], "the_replaced_atom's_bonds_ang": ["P 2.389", "P 2.389", "P 2.389", "P 2.389"], "atoms_near_the_dopant_ang": ["Cd 0.000 0.000 0.000", "P -2.140 0.000 -1.373", "P 0.000 -2.140 1.372", "P 2.140 0.000 -1.373", "P 0.000 2.140 1.372", "In -2.031 -2.007 -2.869", "In 2.031 -2.007 -2.868", "In -2.031 2.007 -2.869", "In 2.031 2.007 -2.868", "In -2.007 -2.031 2.869", "In 2.007 -2.031 2.868", "In -2.007 2.031 2.868", "In 2.007 2.031 2.868", "Al 4.049 0.000 -0.016", "Al -4.049 0.000 -0.016", "Al 0.000 4.049 0.016", "Al 0.000 -4.049 0.016"]}, "lattice_strain": {"method": "r²SCAN in VASP 6.6.1 (our patched build): the doped cell's stress, less the undoped cell's and corrected for the plane waves' cutoff and the forces left on its atoms, over the host's stiffness. This is the strain that would free the cell, to first order, averaged over the dopant's orientations. It includes the free carriers' own effect. The bands below are at the undoped lattice, and the gap's further change is the undoped host's under this strain, in r²SCAN.", "known_error": "Against measured lattices, for 17 dopants in Si, Ge, diamond, GaAs, GaSb and two oxides, the median error in the strain over the dopants' density was 0.25 Å³, or 9%, with every sign right, which passed our check. In those oxides, Nb's in SrTiO₃ was 1% too large, and Sn's in In₂O₃ 37% too small. It has no layered host.", "mean_linear_strain_percent": 0.225, "by_axis_percent": {"across c": 0.214, "along c": 0.248}, "linear_strain_over_the_dopants'_density_ang3": 3.31, "gap's_further_change_eV": 0.011}, "bands": {"method": "Each method is a self-consistent run in VASP 6.6.1 (our patched build) on the structure above, with a Gaussian smearing of 0.08 eV and no spin–orbit coupling. Our own script unfolds its orbitals by projecting them on the host's Bloch states. A doped cell's band edge is where most of the weight of the host's edge state has gone, so the dopant's own states may lie in the gap beyond it. Where the dopant splits degenerate states, an edge or valley is the mean of those that fold onto one k-point of the cell. Changes are from the same cell with no dopant, and an edge's own shift is against the mean potential at the cores of the host's atoms beyond the dopant's neighbours. A share on an atom is that of the weight within all the atoms' spheres. Carriers count as free where over half of their orbital (or 35%, if that gives a whole number of them) lies on the host's few states nearest the edge, or nearly all on its nearest dozen, and the edge itself holds some. Two filled orbitals that share one such state evenly count as one. The plane waves reach 330 eV, with the PAW files Al_GW, Cd_GW, In_d_GW and P_GW. The undoped host's Fermi surface for that many carriers comes from fine k-meshes of its primitive cell, in the same method, at 0 K, and gives the rigid bands' values. The unfolded band's shift and slope at 4 pairs of k-points then give the values with the dopant, and those with the same carriers in a uniform background in its place. Those points lie away from the array's Bragg planes, on HSE06's surface for the nearest of 0.5, 1, 2 or 3 carriers in the cell. An ordered array also slows an orbital just by mixing in the host's states that it folds nearby, as a random alloy wouldn't. So the slope is divided by that which the same mixture of up to 14 of the nearest would have in the rigid bands. The Fermi level and the edges keep the array's repulsion between those states, except among nearly level ones, whose mean is taken. The optical mass is ne²/ε₀ωp², with ωp unscreened, so a measured plasma edge lies lower by about √ε∞. It has no enhancement by phonons. None of these functionals has the carriers' dynamical screening, which narrows a real doped crystal's gap, and only the hybrid has part of their exchange. The array folds host states near the valence edge onto each other, and the dopant's self-consistent potential mixes them. The scattering potential is the root-mean-square matrix element between those that first become nearly level, about 0.19 eV from the edge and 0.55 Å⁻¹ apart, times the cell's volume. Where a second band is nearly level at the same wavevector, the mean includes the element with it too, which may be zero by symmetry. In the Born approximation the rate of scattering between them goes as its square. It isn't a mobility, and says nothing of scattering between other states. It's left out where the dopant mixes them strongly with further levels.", "known_error": "The masses missed our check against measured plasma energies: for 10 pairs of host and dopant, HSE06's median error was 32%, and the meta-GGAs' 19 to 34%. In HSE06, Mo in In₂O₃ got no mass, and counts as a miss. P in Ge was within 1%, Sn in In₂O₃ about 10% too light, C in GaAs 45% too heavy, and Nb in SrTiO₃ 65% too light. Two labs' masses for Al in ZnO themselves differ by a factor of 1.8. The rise of the absorption edge, or of the Fermi level over the valence edge, missed our check: for 10 donors in oxides and GaN, HSE06's was always above the measured one, by a median of 0.24 eV, or 82%, and the meta-GGAs' by 0.23 to 0.29 eV. It had the right order in 39 of the 41 pairs of one lab's samples that differ by over 0.05 eV. The gap's narrowing by carriers missed our check: for Si in β-Ga₂O₃ and Zn in GaAs, HSE06 gave only about 12% of that inferred from measurements, and the meta-GGAs about 5%. In our tests on F in ZnO and Al in Si, a cutoff of 620 eV with finer grids moved the meta-GGAs' change of gap, Fermi level and mass by at most 1%. For Al in 54 atoms of Si, a finer k-mesh moved HSE06's by 3%, 1% and under 1%. The array's shape matters. For 147 dopants in two shapes of cell, scaled to one concentration, r²SCAN's change of gap differed by a median of 0.012 eV (28% of it), and for one in ten by over 0.04 eV, or more than its own size. Between two shapes of cell, for 120 donors and acceptors in r²SCAN, the dopant's effect on the Fermi level differed by a median of 0.006 eV (2% of its depth), and for one in ten by over 0.04 eV (9%). Its effect on the mass differed by under 4% of the mass for nine in ten.", "HSE06, a screened hybrid": {"k_mesh": "2×2×2, shifted off Γ", "spin": "It was run without spin.", "outcome": "Each dopant gives 1 free hole to the host's valence band, or 6.8×10²⁰ cm⁻³.", "undoped_gap_eV": 2.267, "gap_change_eV": -0.042, "conduction_edge": {"shift_eV": 0.065, "weight_kept_percent": 97, "on_the_dopant_percent": 1.0}, "valence_edge": {"shift_eV": 0.106, "weight_kept_percent": 94, "on_the_dopant_percent": 1.8}, "next_valleys": [{"band": "conduction", "at": "0.21 of the way from Γ to Z", "from_the_edge_when_undoped_eV": 0.135, "change_eV": -0.016}, {"band": "conduction", "at": "R", "from_the_edge_when_undoped_eV": 0.323, "change_eV": -0.03}], "free_holes": {"with_the_dopant": {"fermi_level_below_the_valence_edge_eV": 0.182, "fermi_level_below_the_conduction_edge_eV": 2.407, "optical_mass_in_electron_masses": 0.66, "unscreened_plasma_energy_eV": 1.19}, "undoped_in_a_uniform_background": {"gap_change_eV": -0.005, "fermi_level_below_the_valence_edge_eV": 0.233, "optical_mass_in_electron_masses": 0.616, "unscreened_plasma_energy_eV": 1.23}, "undoped_with_rigid_bands": {"fermi_level_below_the_valence_edge_eV": 0.219, "optical_mass_in_electron_masses": 0.631, "optical_mass_by_axis": {"across c": 0.6, "along c": 0.705}, "unscreened_plasma_energy_eV": 1.22, "states_at_the_fermi_level_per_eV_cm3": 6.5e+21}}, "band_at_the_fermi_surface": {"slope_over_the_undoped_band's": 0.96, "at_each_pair_of_k_points": [0.89, 0.92, 0.97, 1.0], "with_only_the_seven_nearest_put_down_to_the_array": 0.92, "with_the_array's_own_slowing": 0.85, "weight_kept_percent": 74, "on_the_dopant_percent": 3.9, "mostly_in_its_shell": "p", "on_the_replaced_atom_when_undoped_percent": 0.4}, "scattering_potential_for_holes_eV_ang3": 71.0}, "r²SCAN, a meta-GGA": {"k_mesh": "5×5×5, through Γ", "spin": "It was started with a moment, and lost it.", "outcome": "Each dopant gives 1 free hole to the host's valence band, or 6.8×10²⁰ cm⁻³.", "undoped_gap_eV": 1.919, "gap_change_eV": -0.011, "conduction_edge": {"shift_eV": 0.062, "weight_kept_percent": 97, "on_the_dopant_percent": 1.1}, "valence_edge": {"shift_eV": 0.073, "weight_kept_percent": 94, "on_the_dopant_percent": 1.9}, "next_valleys": [{"band": "conduction", "at": "0.21 of the way from Γ to Z", "from_the_edge_when_undoped_eV": 0.133, "change_eV": -0.016}, {"band": "conduction", "at": "R", "from_the_edge_when_undoped_eV": 0.264, "change_eV": -0.029}], "free_holes": {"with_the_dopant": {"fermi_level_below_the_valence_edge_eV": 0.165, "fermi_level_below_the_conduction_edge_eV": 2.073, "optical_mass_in_electron_masses": 0.708, "unscreened_plasma_energy_eV": 1.15}, "undoped_in_a_uniform_background": {"gap_change_eV": 0.028, "fermi_level_below_the_valence_edge_eV": 0.211, "optical_mass_in_electron_masses": 0.661, "unscreened_plasma_energy_eV": 1.19}, "undoped_with_rigid_bands": {"fermi_level_below_the_valence_edge_eV": 0.213, "optical_mass_in_electron_masses": 0.656, "optical_mass_by_axis": {"across c": 0.619, "along c": 0.743}, "unscreened_plasma_energy_eV": 1.2, "states_at_the_fermi_level_per_eV_cm3": 6.8e+21}, "rigid_bands'_change_with_spin_orbit_coupling": {"fermi_level's_depth_eV": 0.025, "optical_mass_percent": 3}}, "band_at_the_fermi_surface": {"slope_over_the_undoped_band's": 0.93, "at_each_pair_of_k_points": [0.85, 0.88, 0.93, 0.98], "with_only_the_seven_nearest_put_down_to_the_array": 0.89, "with_the_array's_own_slowing": 0.82, "weight_kept_percent": 73, "on_the_dopant_percent": 4.3, "mostly_in_its_shell": "d", "on_the_replaced_atom_when_undoped_percent": 0.3}, "scattering_potential_for_holes_eV_ang3": 67.0}, "TASK, a meta-GGA made for band gaps": {"k_mesh": "5×5×5, through Γ", "spin": "It was started with a moment, and lost it.", "outcome": "Each dopant gives 1 free hole to the host's valence band, or 6.8×10²⁰ cm⁻³.", "undoped_gap_eV": 2.309, "gap_change_eV": -0.006, "conduction_edge": {"shift_eV": 0.075, "weight_kept_percent": 97, "on_the_dopant_percent": 0.5}, "valence_edge": {"shift_eV": 0.081, "weight_kept_percent": 94, "on_the_dopant_percent": 2.1}, "next_valleys": [{"band": "conduction", "at": "0.21 of the way from Γ to Z", "from_the_edge_when_undoped_eV": 0.373, "change_eV": -0.027}, {"band": "conduction", "at": "R", "from_the_edge_when_undoped_eV": 0.367, "change_eV": -0.04}], "free_holes": {"with_the_dopant": {"fermi_level_below_the_valence_edge_eV": 0.167, "fermi_level_below_the_conduction_edge_eV": 2.471, "optical_mass_in_electron_masses": 0.697, "unscreened_plasma_energy_eV": 1.16}, "undoped_in_a_uniform_background": {"gap_change_eV": 0.018, "fermi_level_below_the_valence_edge_eV": 0.218, "optical_mass_in_electron_masses": 0.645, "unscreened_plasma_energy_eV": 1.21}, "undoped_with_rigid_bands": {"fermi_level_below_the_valence_edge_eV": 0.22, "optical_mass_in_electron_masses": 0.64, "optical_mass_by_axis": {"across c": 0.608, "along c": 0.718}, "unscreened_plasma_energy_eV": 1.21, "states_at_the_fermi_level_per_eV_cm3": 6.5e+21}}, "band_at_the_fermi_surface": {"slope_over_the_undoped_band's": 0.92, "at_each_pair_of_k_points": [0.84, 0.87, 0.92, 0.98], "with_only_the_seven_nearest_put_down_to_the_array": 0.88, "with_the_array's_own_slowing": 0.81, "weight_kept_percent": 71, "on_the_dopant_percent": 4.6, "mostly_in_its_shell": "d", "on_the_replaced_atom_when_undoped_percent": 0.3}, "scattering_potential_for_holes_eV_ang3": 73.0, "notes": ["This method puts another state lowest at the conduction edge's k-point than the others do, so its edge and its change of gap are that state's."]}, "LAK, a meta-GGA made for gaps and bonding": {"k_mesh": "5×5×5, through Γ", "spin": "It was started with a moment, and lost it.", "outcome": "Each dopant gives 1 free hole to the host's valence band, or 6.8×10²⁰ cm⁻³.", "undoped_gap_eV": 2.322, "gap_change_eV": -0.019, "conduction_edge": {"shift_eV": 0.059, "weight_kept_percent": 97, "on_the_dopant_percent": 1.0}, "valence_edge": {"shift_eV": 0.078, "weight_kept_percent": 93, "on_the_dopant_percent": 2.1}, "next_valleys": [{"band": "conduction", "at": "0.21 of the way from Γ to Z", "from_the_edge_when_undoped_eV": 0.137, "change_eV": -0.013}, {"band": "conduction", "at": "R", "from_the_edge_when_undoped_eV": 0.323, "change_eV": -0.029}], "free_holes": {"with_the_dopant": {"fermi_level_below_the_valence_edge_eV": 0.148, "fermi_level_below_the_conduction_edge_eV": 2.451, "optical_mass_in_electron_masses": 0.767, "unscreened_plasma_energy_eV": 1.11}, "undoped_in_a_uniform_background": {"gap_change_eV": 0.024, "fermi_level_below_the_valence_edge_eV": 0.199, "optical_mass_in_electron_masses": 0.699, "unscreened_plasma_energy_eV": 1.16}, "undoped_with_rigid_bands": {"fermi_level_below_the_valence_edge_eV": 0.201, "optical_mass_in_electron_masses": 0.695, "optical_mass_by_axis": {"across c": 0.662, "along c": 0.77}, "unscreened_plasma_energy_eV": 1.16, "states_at_the_fermi_level_per_eV_cm3": 7e+21}}, "band_at_the_fermi_surface": {"slope_over_the_undoped_band's": 0.91, "at_each_pair_of_k_points": [0.81, 0.85, 0.91, 0.98], "with_only_the_seven_nearest_put_down_to_the_array": 0.86, "with_the_array's_own_slowing": 0.78, "weight_kept_percent": 69, "on_the_dopant_percent": 4.8, "mostly_in_its_shell": "d", "on_the_replaced_atom_when_undoped_percent": 0.4}, "scattering_potential_for_holes_eV_ang3": 70.0, "notes": ["The mass with the dopant is rough, and may change much with the cell, since the band keeps only 69% of its weight at the sampled k-points."]}, "agreement": "The methods agree on the number of free carriers. At the undoped lattice the gap narrows in HSE06, r²SCAN and LAK, and changes by no more than 0.01 eV in TASK. Against the rigid bands', the optical mass changes by no more than 8% in HSE06 and r²SCAN, and rises in TASK and LAK. That difference may be due to the correction for the array, rather than to the functionals."}, "run_times": ["PBEsol relaxation of a doped cell in VASP, 6 runs (64 atoms): 224 to 446 s each on 8 vCPUs (AMD EPYC, Intel Xeon).", "r²SCAN relaxation of a doped cell in VASP, 3 runs (64 atoms): 446 to 2,793 s each on 32 vCPUs (AMD EPYC, Intel Xeon).", "r²SCAN bands of the doped cell in VASP, 2 runs (64 atoms): 1,158 to 4,019 s each on 32 vCPUs (AMD EPYC).", "r²SCAN stress of the doped cell in VASP (64 atoms): 2,880 s on 32 vCPUs (Intel Xeon).", "r²SCAN stress of the undoped cell in VASP (64 atoms): 1,398 s on 32 vCPUs (AMD EPYC).", "r²SCAN bands of the undoped cell in VASP (64 atoms): 1,363 s on 32 vCPUs (AMD EPYC).", "r²SCAN bands of the undoped cell with carriers in a uniform background in VASP (64 atoms): 1,674 s on 32 vCPUs (Intel Xeon).", "TASK bands of the doped cell in VASP (64 atoms): 3,387 s on 32 vCPUs (AMD EPYC).", "TASK bands of the undoped cell in VASP (64 atoms): 1,674 s on 32 vCPUs (AMD EPYC).", "TASK bands of the undoped cell with carriers in a uniform background in VASP (64 atoms): 1,071 s on 32 vCPUs (AMD EPYC).", "LAK bands of the doped cell in VASP (64 atoms): 2,023 s on 32 vCPUs (AMD EPYC).", "LAK bands of the undoped cell in VASP (64 atoms): 798 s on 32 vCPUs (AMD EPYC).", "LAK bands of the undoped cell with carriers in a uniform background in VASP (64 atoms): 1,392 s on 32 vCPUs (Intel Xeon).", "HSE06 bands of the doped cell in VASP (64 atoms): 5,560 s on 32 vCPUs (Intel Xeon).", "HSE06 bands of the undoped cell in VASP (64 atoms): 6,565 s on 32 vCPUs (Intel Xeon).", "HSE06 bands of the undoped cell with carriers in a uniform background in VASP (64 atoms): 6,407 s on 32 vCPUs (Intel Xeon)."]}